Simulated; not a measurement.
{"formula": "Li8SnO6", "space_group": "R-3", "property": "band gap under pressure", "method": {"name": "r²SCAN, from cells of slightly less and more volume with the shape and atoms relaxed, at 0 K", "program": "dft", "known_error": "In our tests of r²SCAN on nine mostly stiff crystals without moments, the gap's dE/d ln V was on average 1.0 eV from the measured one and its dE/dP 7 meV per GPa, though a soft crystal's error per GPa can be many times that."}, "notes": ["The slopes leave out spin–orbit coupling, which can change them.", "The remaining notes are on the crystal's structure and ground state.", "The gap in r²SCAN is typically 20 to 30% too narrow, by our tests."], "structure": {"cell": {"a": 5.44, "c": 15.24}, "sites": [["Li", "6c", 0, 0, 0.3449], ["Li", "18f", -0.0195, 0.3552, 0.1205], ["Sn", "3a", 0, 0, 0], ["O", "18f", -0.0125, 0.3039, 0.9188]], "relaxed_in": "r²SCAN", "starting_structure": "a measured one from the Crystallography Open Database"}, "values": {"gap_slope_with_pressure_meV_per_GPa": 71.4, "gap_slope_with_log_volume_eV": -7.36, "least_direct_gap_slope_with_log_volume_eV": -7.19, "hydrostatic_bulk_modulus_GPa": 103}, "ground_state": {"method": "r²SCAN", "program": "dft", "energy_above_hull_meV_per_atom": 0, "band_gap_eV": 4.88, "band_gap_with_spin_orbit_eV": 4.88, "magnetic_order": "none"}, "notes_on_the_results": {"notes": ["With 2% less and more volume (steps of 0.02 in ln V), and the shape and atoms relaxed, the pressure changes by +2.15 and −1.98 GPa, which is a bulk modulus of 103 GPa. Each 1% of volume changes a by 0.33% and c by 0.33%.", "The r²SCAN gap changes by +148 meV when squeezed and by −146 meV when stretched, so dE/d ln V is −7.36 eV and dE/dP is 71.4 meV per GPa.", "The least direct gap changes by +145 meV when squeezed and by −142 meV when stretched, so its dE/d ln V is −7.19 eV and its dE/dP is 69.7 meV per GPa."]}, "run_times": {"this_property": ["r²SCAN relaxation in a fixed cell, 5 runs (15 atoms, 7×7×7 k-mesh): from 5 s (1 step) to 9 s (4 steps) on 16 vCPUs (AMD EPYC), summing to 37 s.", "r²SCAN single point with band energies, 3 runs (15 atoms, 81 k-points, bands at 54 k-points): 8 to 9 s each on 4 vCPUs (AMD EPYC), summing to 26 s.", "Together these used 12 vCPU-minutes."]}}